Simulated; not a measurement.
{"formula": "Sc3PtGaAl2Ge2", "space_group": "Amm2", "property": "plasma frequency and Fermi velocity", "method": {"name": "r²SCAN", "program": "The DFT code and BoltzTraP2 26.3.1", "known_error": "In our tests on 28 metals, its plasma frequencies missed the measured ones by 13% in the median and were mostly too high, most of all in the magnets Fe and FeSn, at 1.7 and 2.6 times the measured."}, "notes": ["BoltzTraP2 interpolated the bands from 230 irreducible k-points. The sums over the Fermi surface are at 300 K, without spin–orbit coupling. The plasma frequency is Drude's, unscreened. All electrons are taken to have one mean free path λ, which isn't calculated. Correlations that make electrons heavier are left out."], "structure": {"cell": {"a": 4.058, "b": 11.522, "c": 6.719}, "sites": [["Sc", "2a", 0, 0, 0], ["Sc", "4d", 0, 0.2067, 0.3711], ["Pt", "2a", 0, 0, 0.5879], ["Ga", "2b", 0.5, 0, 0.339], ["Al", "4e", 0.5, 0.1191, 0.701], ["Ge", "4e", 0.5, 0.1688, 0.0781]], "relaxed_in": "r²SCAN", "starting_structure": "a calculated one from the Open Quantum Materials Database"}, "values": {"plasma_frequency_eV": 3.11, "rms_fermi_velocity_1e5_m_per_s": 3.72, "resistivity_times_mean_free_path_1e-16_ohm_m2": 20.6, "lowest_plasma_frequency_eV": 2.72, "highest_plasma_frequency_eV": 3.42, "resistivity_times_mean_free_path_along_best_axis_1e-16_ohm_m2": 17.3, "resistivity_times_mean_free_path_along_worst_axis_1e-16_ohm_m2": 25.7}, "ground_state": {"method": "r²SCAN", "program": "dft", "energy_above_hull_meV_per_atom": 5, "magnetic_order": "none"}, "notes_on_the_results": {"notes": ["The plasma frequency is 3.42 eV along b, 3.17 along c and 2.72 along a, with a root mean square of 3.11. On their own k-mesh, these sums have 0.47 states per eV and atom at the Fermi level.", "The resistivity times λ is 17.3 × 10⁻¹⁶ Ω m² along b, 20.3 along c and 25.7 along a, with a harmonic mean of 20.6."]}, "run_times": {"this_property": ["r²SCAN single point with band energies (9 atoms, 288 k-points, bands at 92 k-points): 24 s on 4 vCPUs (AMD EPYC).", "r²SCAN single point with band energies, 2 runs (9 atoms, 288 k-points): 11 s (bands at 230 k-points) and 21 s (bands at 320 k-points) on 16 vCPUs (AMD EPYC).", "BoltzTraP2, band interpolation and Boltzmann transport, 2 runs (9 atoms, 4 bands): 3 s (92 irreducible k-points) and 3 s (230 irreducible k-points) on 4 vCPUs (AMD EPYC).", "Together these used 11 vCPU-minutes."]}}